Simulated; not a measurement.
{"formula": "BaNiIrAs2", "space_group": "I-4m2", "property": "plasma frequency and Fermi velocity", "method": {"name": "r²SCAN", "program": "The DFT code and BoltzTraP2 26.3.1", "known_error": "In our tests on 28 metals, its plasma frequencies missed the measured ones by 13% in the median and were mostly too high, most of all in the magnets Fe and FeSn, at 1.7 and 2.6 times the measured."}, "notes": ["BoltzTraP2 interpolated the bands from 243 irreducible k-points. The sums over the Fermi surface are at 300 K, without spin–orbit coupling. The plasma frequency is Drude's, unscreened. All electrons are taken to have one mean free path λ, which isn't calculated. Correlations that make electrons heavier are left out.", "These are the figures of the magnetic order that is given, and can change much with that order.", "The remaining notes are on the crystal's structure and ground state.", "r²SCAN can give a metal moments that are too large, or that the real one lacks, and can choose the wrong order."], "caution": "The crystal's structure or ground state is in some doubt; see the notes after the results.", "values": {"plasma_frequency_eV": 3.8, "rms_fermi_velocity_1e5_m_per_s": 4.33, "resistivity_times_mean_free_path_1e-16_ohm_m2": 16.1, "lowest_plasma_frequency_eV": 3.15, "highest_plasma_frequency_eV": 4.09, "resistivity_times_mean_free_path_along_best_axis_1e-16_ohm_m2": 13.4, "resistivity_times_mean_free_path_along_worst_axis_1e-16_ohm_m2": 26.6}, "structure": {"cell": {"a": 4.009, "c": 12.96}, "sites": [["Ba", "2a", 0, 0, 0], ["Ni", "2c", 0, 0.5, 0.25], ["Ir", "2d", 0, 0.5, 0.75], ["As", "4e", 0, 0, 0.3543]], "relaxed_in": "r²SCAN", "starting_structure": "a calculated one from the Alexandria database"}, "ground_state": {"method": "r²SCAN", "program": "dft", "energy_above_hull_meV_per_atom": 43, "magnetic_order": "antiferromagnetic", "kind_of_order_is_decided_in_this_method": false}, "notes_on_the_results": {"notes": ["The plasma frequency is 4.09 eV in the ab plane and 3.15 along c, with a root mean square of 3.80. On their own k-mesh, these sums have 0.62 states per eV and atom at the Fermi level.", "The resistivity times λ is 13.4 × 10⁻¹⁶ Ω m² in the ab plane and 26.6 along c, with a harmonic mean of 16.1.", "The remaining notes are on the crystal's structure and ground state.", "The magnetic order is undecided, since the lowest states are too close to rank with confidence."]}, "run_times": {"this_property": ["r²SCAN single point with band energies, 5 runs (10 atoms, 512 k-points, spin-polarised): from 23 s (bands at 110 k-points) to 82 s (bands at 320 k-points) on 16 vCPUs (AMD EPYC), summing to 4.4 min.", "BoltzTraP2, band interpolation and Boltzmann transport, 3 runs (10 atoms, 16 bands): from 6 s (50 irreducible k-points) to 8 s (243 irreducible k-points) on 4 vCPUs (Intel Xeon), summing to 20 s.", "Together these used 72 vCPU-minutes."]}}